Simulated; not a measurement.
{"formula": "LiPaSnSe4", "space_group": "Imma", "property": "Bader charges", "method": {"name": "r²SCAN+rVV10, with Bader's analysis of the density", "program": "our DFT code", "known_error": "In our tests on over 100 crystals, our DFT code's and VASP's mean charges of an element differed by 0.01 e in the median, and by about 0.3 e at most, in perchlorates, where our DFT code's match a calculation with all the electrons."}, "notes": ["Sites are numbered by element in the order of the structure's list, and are given only where an element's atoms differ by 0.05 e or more.", "A Bader charge is not an oxidation state: in a salt it's usually smaller, and in an alloy it also counts how the atoms share the space.", "Our own script averages the atoms' charges, and gives any maximum of the density on a bond between two like atoms of a non-metal or metalloid to those atoms.", "The values leave out spin–orbit coupling.", "The remaining notes are on the crystal's structure and ground state.", "Few compounds of Pa have been made, so a missing competing phase is likelier than usual.", "With spin–orbit coupling a gap in r²SCAN+rVV10 is usually too narrow, so it needn't be nearer the real one than the gap without."], "caution": "The crystal's structure or ground state is in some doubt; see the notes after the results.", "values": {"mean_charges_e": {"Li": 0.9, "Pa": 2.15, "Sn": 0.99, "Se": -1.01}, "charges_of_unlike_sites_e": {"Se1": -0.99, "Se2": -1.04}, "mean_basin_volumes_Å3": {"Li": 4.4, "Pa": 20.3, "Sn": 22.8, "Se": 38.4}}, "structure": {"cell": {"a": 8.05, "b": 8.35, "c": 12.029}, "sites": [["Li", "4e", 0, 0.25, 0.6382], ["Pa", "4a", 0, 0, 0], ["Sn", "4c", 0.25, 0.25, 0.25], ["Se", "8h", 0, 0.0042, 0.7748], ["Se", "8i", 0.2367, 0.25, 0.0046]], "relaxed_in": "r²SCAN+rVV10", "starting_structure": "a calculated one from the Alexandria database"}, "ground_state": {"method": "r²SCAN+rVV10", "program": "our DFT code", "energy_above_hull_meV_per_atom": 42, "magnetic_order": "none"}, "notes_on_the_results": {"notes": ["The remaining notes are on the crystal's structure and ground state.", "At its size, the gap in r²SCAN+rVV10 is typically 20 to 40% too narrow, by our tests, and can be under half the real one."]}, "run_times": {"this_property": ["Our DFT code, r²SCAN+rVV10 single point with Bader charges (14 atoms, 5×5×5 k-mesh): 23 s on 16 vCPUs (Intel Xeon)."]}}